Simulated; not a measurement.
{"formula": "La3SbN2", "space_group": "Pmmn", "property": "orbital make-up of the electronic states", "method": {"name": "r²SCAN, with Löwdin's projections of the states", "program": "our DFT code", "known_error": "In our tests on 61 crystals, our DFT code and VASP agreed within 0.05 eV on a centre and 1 point on a share nine times in ten, but another choice of orbitals often changes a share by 10 to 60% of itself, and typically moves a centre by 0.1 eV, or by 0.3 for an early metal's d and 0.7 for a metal's p."}, "notes": ["Our DFT code projects the states on free atoms' orbitals, made orthogonal by Löwdin's method, and our own script averages over energy, so counts and shares are approximate.", "A shell's centre is the mean energy of the middle 80% of its filled states, over all its element's atoms, and its marks are the means around their 10% and 90% points. Its count includes its share of the bonds, so a formally empty shell has one too.", "What a shell has below the lowest energy that is counted, as in the 2s bands of N, O and F, is left out, so its count can be short.", "Energies are from the valence-band top, and states are counted down to −12 eV, or −17 for Sb 5s. A shell may have gaps between its marks, so its centre is a mean and needn't be a level. Weight in a distant band can pull a mark far out, and the centre too.", "The shares of the highest filled and the lowest empty state are means over any states that are degenerate with them. Those within 0.3 eV can differ, since a flatter band nearby can outweigh that state.", "The rest of the states lies in shells that aren't named, such as most elements' outer s, or in no orbital, as between the atoms. Most metals' empty p shells aren't projected on, so their neighbours' counts and shares take in part of that weight.", "The d shell of La is wide enough to take in part of the neighbours' states, so its weight in the filled states can be too high.", "The f shell of La is empty in the free atom, so its count is mixed in from other states, and its weight in the filled states depends much on the projection.", "r²SCAN puts the empty f levels of La too low, so their share of the lowest empty states can be too high.", "These states are calculated without spin–orbit coupling, which would split Sb 5p."], "caution": "The crystal's structure or ground state is in some doubt; see the notes after the results.", "values": {"filled_shells": {"La 5d": {"electrons_per_atom": 1.6, "centre_eV": -2.42, "lower_mark_eV": -5.2, "upper_mark_eV": -1.3}, "La 4f": {"electrons_per_atom": 0.2, "centre_eV": -1.83, "lower_mark_eV": -3.7, "upper_mark_eV": -1.0}, "Sb 5s": {"electrons_per_atom": 1.6, "centre_eV": -8.54, "lower_mark_eV": -8.7, "upper_mark_eV": -8.2}, "Sb 5p": {"electrons_per_atom": 3.9, "centre_eV": -1.65, "lower_mark_eV": -2.8, "upper_mark_eV": -0.9}, "N 2p": {"electrons_per_atom": 3.9, "centre_eV": -2.31, "lower_mark_eV": -3.2, "upper_mark_eV": -1.3}}, "shares_within_0.3_eV_of_the_valence_band_top_percent": {"Sb 5p": 69, "La 5d": 12, "La 4f": 10, "N 2p": 6, "the rest": 3}, "shares_within_0.3_eV_of_the_conduction_band_bottom_percent": {"La 5d": 72, "Sb 5p": 13, "La 4f": 4, "N 2p": 3, "the rest": 8}, "shares_of_the_highest_filled_state_percent": {"Sb 5p": 71, "La 4f": 13, "N 2p": 8, "La 5d": 6, "the rest": 2}, "shares_of_the_lowest_empty_state_percent": {"La 5d": 77, "Sb 5p": 9, "N 2p": 3, "La 4f": 3, "the rest": 8}}, "structure": {"origin_choice": 2, "cell": {"a": 4.385, "b": 12.608, "c": 5.341}, "sites": [["La", "2a", 0.25, 0.25, 0.2226], ["La", "4e", 0.25, 0.0258, 0.7498], ["Sb", "2b", 0.25, 0.75, 0.3077], ["N", "4e", 0.25, 0.0588, 0.1826]], "relaxed_in": "r²SCAN", "starting_structure": "a calculated one from the Alexandria database"}, "ground_state": {"method": "r²SCAN", "program": "our DFT code", "energy_above_hull_meV_per_atom": 13, "magnetic_order": "none"}, "notes_on_the_results": {"notes": ["The remaining notes are on the crystal's structure and ground state.", "In r²SCAN, a gap as narrow as this crystal's is often half the real one, or less."]}, "run_times": {"this_property": ["Our DFT code, r²SCAN single point with density of states (12 atoms, 126 k-points, 715-point k-mesh for the density of states): 25 s on 16 vCPUs (AMD EPYC)."]}}